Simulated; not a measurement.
{"formula": "CmO2", "space_group": "Fm-3m", "property": "magnetic ground state among collinear orders", "method": {"name": "r²SCAN", "program": "dft", "known_error": "On compounds of Ce, Yb and the actinides in our tests, it told rightly whether a magnet has a net moment or is an antiferromagnet in 29 of 41, and gave moments to 30 of 43 that have no magnetic order."}, "notes": ["The moments are spins alone, and a site's is that within a sphere whose radius is about 0.4 of its atom's shortest bond.", "The values with spin–orbit coupling rest on a further run, with no atom moved and the spins started along c. All the others leave it out.", "The polarisation is averaged over about 0.1 eV.", "Nearly all the compounds of Cm from which the hull is built are copies of like elements' compounds, so a missing competing phase is likelier than usual.", "A partly filled 5f shell has several states in r²SCAN, and a calculation can end in one that is up to 0.1 eV per atom above the lowest, with another gap and another ranking of the magnetic orders.", "The moments on curium are the spins alone, without the orbital moment, which opposes the spin and is usually as large or larger. The real moments on curium, and their order, may be quite different, or they may vanish.", "The fillings of the 5f orbitals in these states weren't compared, so some of the difference between them may not be a coupling of the spins.", "r²SCAN can choose the wrong magnetic order in a metal."], "caution": "Some of these results are doubtful; see the notes after them.", "values": {"magnetic_order": "ferromagnetic", "kind_of_order_is_decided_in_this_method": true, "net_moment_μB_per_formula_unit": 6.0, "magnetisation_T": 1.76, "site_moments_μB": {"Cm": 5.94, "O": -0.19}, "spin_polarisation_at_fermi_level_percent": 100, "whole_band_gap_of_the_insulating_spin_eV": 3.9, "with_spin_orbit": {"sizes_of_spin_moments_μB": {"Cm": 5.69, "O": 0.16}, "net_spin_moment_μB_per_formula_unit": 5.82}, "without_it_on_the_same_k_points": {"sizes_of_spin_moments_μB": {"Cm": 5.94, "O": 0.19}, "net_spin_moment_μB_per_formula_unit": 6.0}, "list_of_orders": [{"order": "parallel spins", "energy_meV_per_magnetic_atom": 0}, {"order": "spins opposed in 1/4 of the Cm–Cm pairs at 3.83 Å and half at 5.42 Å", "energy_meV_per_magnetic_atom": 43}, {"order": "spins opposed in 1/3 of the Cm–Cm pairs at 3.83 Å and 1/3 at 5.42 Å", "energy_meV_per_magnetic_atom": 48}, {"order": "spins opposed in half of the Cm–Cm pairs at 3.83 Å and all at 5.42 Å", "energy_meV_per_magnetic_atom": 67}]}, "structure": {"cell": {"a": 5.42}, "sites": [["Cm", "4a", 0, 0, 0], ["O", "8c", 0.25, 0.25, 0.25]], "relaxed_in": "r²SCAN", "starting_structure": "a measured one from the Crystallography Open Database"}, "ground_state": {"method": "r²SCAN", "program": "dft", "energy_above_hull_meV_per_atom": 0}, "notes_on_the_results": {"notes": ["By their coarse meshes of k-points, the list's energies can be several meV off.", "This is the lowest state found from six collinear starts. The list's distances and energies, per Cm, are from rougher runs with fewer k-points, on the structure relaxed from parallel spins. With the two compared states relaxed and with the full k-points, the best other state of short period lies 60 meV per Cm higher. An order that turns over less often, as with two layers up and two down, lies closer to parallel spins, at +38 meV per Cm with the full k-points, but isn't counted as the best other state. At least one more order whose period is longer than the shortest in its direction lies closer too, and isn't counted either. The list leaves out further states, from +87 up.", "It is a half-metal, with its gap in the minority spin. r²SCAN puts the filled 5f levels of curium too high and the empty ones too low, which can close a gap, and then makes its magnetic order and spin polarisation unreliable. Such salts are usually insulators, so the real crystal may well have a gap."]}}